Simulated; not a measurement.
{"formula": "C11H18F3NO3", "space_group": "P2_1/m", "property": "Bader charges", "method": {"name": "r²SCAN+rVV10, with Bader's analysis of the density", "program": "our DFT code", "known_error": "In our tests on over 100 crystals, our DFT code's and VASP's mean charges of an element differed by 0.01 e in the median, and by about 0.3 e at most, in perchlorates, where our DFT code's match a calculation with all the electrons."}, "notes": ["Sites are numbered by element in the order of the structure's list, and are given only where an element's atoms differ by 0.05 e or more.", "A Bader charge is not an oxidation state: in a salt it's usually smaller, and in an alloy it also counts how the atoms share the space.", "Our own script averages the atoms' charges, and gives any maximum of the density on a bond between two like atoms of a non-metal or metalloid to those atoms.", "The remaining notes are on the crystal's structure and ground state.", "In a crystal of molecules, the gap in r²SCAN+rVV10 was typically 35 to 45% narrower than by G₀W₀ in our tests."], "structure": {"cell": {"a": 6.513, "b": 8.979, "c": 10.931, "beta": 100.55}, "sites": [["C", "2e", 0.0917, 0.25, 0.0671], ["C", "2e", 0.582, 0.25, 0.5798], ["C", "2e", 0.9187, 0.25, 0.948], ["C", "4f", 0.1856, 0.0733, 0.6204], ["C", "4f", 0.3829, 0.1038, 0.7159], ["C", "4f", 0.4081, 0.5154, 0.8165], ["C", "4f", 0.4226, 0.6099, 0.3452], ["H", "2e", 0.2332, 0.25, 0.8203], ["H", "2e", 0.4977, 0.25, 0.8571], ["H", "4f", 0.0462, 0.0929, 0.6603], ["H", "4f", 0.1756, 0.1392, 0.5358], ["H", "4f", 0.1891, 0.5437, 0.5939], ["H", "4f", 0.2691, 0.5224, 0.8587], ["H", "4f", 0.2837, 0.612, 0.2715], ["H", "4f", 0.43, 0.623, 0.7747], ["H", "4f", 0.4191, 0.5108, 0.4022], ["H", "4f", 0.4567, 0.5073, 0.1111], ["O", "2e", 0.5882, 0.25, 0.469], ["O", "2e", 0.7374, 0.25, 0.9686], ["O", "2e", 0.9817, 0.25, 0.8466], ["N", "2e", 0.3707, 0.25, 0.7834], ["F", "2e", 0.2849, 0.25, 0.04], ["F", "4f", 0.0774, 0.1291, 0.1382]], "relaxed_in": "r²SCAN+rVV10", "starting_structure": "a measured one from the Crystallography Open Database"}, "values": {"mean_charges_e": {"C": 0.47, "H": 0.1, "O": -1.24, "N": -1.11, "F": -0.68}, "charges_of_unlike_sites_e": {"C1": 1.83, "C2": 1.01, "C3": 1.86, "C4": -0.03, "C5": 0.32, "C6": -0.02, "C7": -0.06, "H1": 0.52, "H2": 0.5, "H3": 0.04, "H4": 0.01, "H5": 0.05, "H6": 0.05, "H7": 0.09, "H8": 0.04, "H9": 0.06, "H10": 0.04, "O1": -1.2, "O2": -1.26, "O3": -1.27}, "mean_basin_volumes_Å3": {"C": 7.4, "H": 5.9, "O": 17.8, "N": 9.5, "F": 15.5}}, "ground_state": {"method": "r²SCAN+rVV10", "program": "our DFT code", "energy_above_hull_meV_per_atom": 179, "magnetic_order": "none"}, "notes_on_the_results": {"notes": ["The basins leave out 6% of the cell, where the density is under 0.001 electrons per bohr³.", "The remaining notes are on the crystal's structure and ground state.", "Its volume ends 6% smaller than in the measured structure from which it began. The calculation leaves out thermal and zero-point expansion."]}, "run_times": {"this_property": ["Our DFT code, r²SCAN+rVV10 single point with Bader charges (72 atoms, 72 k-points): 81 s on 16 vCPUs (Intel Xeon)."]}}